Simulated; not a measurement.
{"formula": "Y5NiGa2", "space_group": "Pbam", "property": "electric field gradients and quadrupole couplings", "method": {"name": "r²SCAN", "program": "our DFT code", "known_error": "In our tests on 74 crystals, 83 quadrupole couplings of various elements lay typically 10% from the measured ones, and within 25% four times in five, though small ones can be far off."}, "notes": ["The gradients are for atoms at rest. Vzz is the tensor's principal value of largest size. A coupling is the size of eQVzz/h, for the isotope's tabulated quadrupole moment Q (Stone, IAEA, INDC(NDS)-0833, 2021). A site's number counts its element's sites in the structure's order.", "The gradient at Ni is less sure than the known error says. In our repeats of gradients over 0.3 × 10²¹ V/m² that passed our other checks, our DFT code's and VASP's sizes differed by over a quarter at 17 of 48 sites of Ni and 12 of 44 of Ir, against 4% of all others."], "caution": "Some of these results are doubtful; see the notes after them.", "structure": {"cell": {"a": 7.235, "b": 12.132, "c": 4.531}, "sites": [["Y", "2a", 0, 0, 0], ["Y", "4g", 0.1441, 0.29, 0], ["Y", "4h", 0.1815, 0.5803, 0.5], ["Ni", "2c", 0, 0.5, 0], ["Ga", "4h", 0.0795, 0.835, 0.5]], "relaxed_in": "r²SCAN", "starting_structure": "a guess, made by putting other elements into a known structure and scaling its cell"}, "values": {"sites": {"Y1": {"Vzz_1e21_V_per_m2": 9.71, "asymmetry": 0.62}, "Y2": {"Vzz_1e21_V_per_m2": -4.3, "asymmetry": 0.71}, "Y3": {"Vzz_1e21_V_per_m2": 5.21, "asymmetry": 0.32}, "Ni": {"Vzz_1e21_V_per_m2": -3.99, "asymmetry": 0.1, "isotope": "61Ni", "quadrupole_coupling_size_MHz": 15.6, "highest_NQR_line_MHz": 7.83}, "Ga": {"Vzz_1e21_V_per_m2": 6.33, "asymmetry": 0.05, "Vzz_axis": "at 50° to its shortest bond (to Y)", "isotope": "69Ga", "quadrupole_coupling_size_MHz": 26.2, "highest_NQR_line_MHz": 13.1}}}, "ground_state": {"method": "r²SCAN", "program": "our DFT code", "energy_above_hull_meV_per_atom": 46, "magnetic_order": "none"}, "notes_on_the_results": {"notes": ["Among the atoms of Ga, Vzz lies along 2 different directions.", "By Löwdin's projections, Ga's p orbital along the axis of Vzz holds 0.85 electrons, and the two across it 0.95 each on average. These counts move charge from anions to cations, so they compare only between sites with like neighbours, and to about 0.03 electron. In our tests an imbalance of under 0.2 electron followed the gradient poorly.", "At Y1, Y2, Y3 and Ni, a coarser mesh of k-points may change the gradient by up to a quarter, or by 0.04 × 10²¹ V/m² where it is small."]}, "run_times": {"this_property": ["Our DFT code, r²SCAN single point with electric field gradients, 2 runs (16 atoms): 16 s (210 k-points) and 50 s (504 k-points) on 16 vCPUs.", "Our DFT code, r²SCAN single point (16 atoms, 210 k-points): 27 s on 16 vCPUs (AMD EPYC).", "Together these used 25 vCPU-minutes."]}}